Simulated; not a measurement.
{"formula": "RbMgBO3", "space_group": "P2_13", "property": "spin–orbit splittings at the band edges", "method": {"name": "r²SCAN with spin–orbit coupling", "program": "dft", "known_error": "In our tests on 11 semiconductors with no atom heavier than tellurium, r²SCAN's split-off energies were typically 5% under the measured ones (in Carrier and Wei, arXiv:cond-mat/0403409), while its gaps are usually too narrow, and its spin splittings have had only one test against measurement (Sakano et al., arXiv:1205.3005)."}, "notes": ["The bands, and so the gap, were made self-consistent with spin–orbit coupling, with no atom moved.", "Coordinates of k are in the reciprocal axes of the conventional cell.", "The remaining notes are on the crystal's structure and ground state.", "The gap in r²SCAN is typically 20 to 30% too narrow, by our tests."], "structure": {"cell": {"a": 6.936}, "sites": [["Rb", "4a", 0.1079, 0.1079, 0.1079], ["Mg", "4a", 0.39, 0.39, 0.39], ["B", "4a", 0.8531, 0.8531, 0.8531], ["O", "12b", 0.0002, 0.347, 0.7797]], "relaxed_in": "r²SCAN", "starting_structure": "a calculated one from the Materials Project"}, "values": {"r²SCAN_gap_without_the_coupling_eV": 5.13, "r²SCAN_gap_with_the_coupling_eV": 5.13, "valence_top_at": "near k = (0.25, 0.25, 0)", "conduction_bottom_at": "Γ", "valence_spin_splitting_meV": 5, "conduction_spin_splitting_meV": 0, "conduction_spin_splitting_coefficient_α_eV_Å": "under 0.05"}, "ground_state": {"method": "r²SCAN", "program": "dft", "energy_above_hull_meV_per_atom": 0, "magnetic_order": "none"}, "notes_on_the_results": {"notes": ["Without the coupling, neither edge is a threefold level that lies clear of the other bands, so no split-off energy is given.", "Spins at the valence edge: the band's two branches lie 4.8 meV apart. The edge is a valley away from the k-points at which time reversal makes them meet, so it has no linear coefficient. Of such points the band comes nearest to the edge at X, 18 meV lower, near which its branches part by 2αk, with α of 0.27 eV Å along [1 0 0] and next to nothing across it.", "Spins at the conduction edge: the band's two branches lie within 1 meV of each other. Near Γ they have no splitting that is linear in k, or one with a coefficient under 0.05 eV Å."]}, "run_times": {"this_property": ["r²SCAN+SOC single point with band energies (24 atoms, 32 k-points, with a search for the band edges over many further k-points): 54 s on 16 vCPUs (AMD EPYC)."]}}